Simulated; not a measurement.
{"formula": "KTlHgSnTe4", "space_group": "I222", "property": "lattice thermal conductivity", "of": {"temperature_K": 600}, "method": {"name": "the phonons' Boltzmann equation with three-phonon, four-phonon and isotope scattering, and wave-like tunnelling between branches, on forces from r²SCAN+rVV10", "program": "The DFT code, phono3py 4.13 and FourPhonon 1.3, with our own scripts for the force constants", "known_error": "In our tests near 300 K, some in PBEsol, crystals that were too anharmonic for this method or had imaginary modes came out at 0.3 to 4 times the measured value."}, "notes": ["The crystal is taken as perfectly ordered, and any mixing of its elements on one kind of site, as in a solid solution, would usually lower the conductivity, and greatly if their masses differ widely.", "Wavevectors q are in the reciprocal axes of the conventional cell.", "The vibrations are calculated without spin–orbit coupling, which can shift them with such heavy atoms.", "The remaining notes are on the crystal's structure and ground state.", "Without spin–orbit coupling, a narrow gap in r²SCAN+rVV10 of a compound of Sb, Te, Hg or Tl can be too wide as well as too narrow.", "With spin–orbit coupling a gap in r²SCAN+rVV10 is usually too narrow, so it needn't be nearer the real one than the gap without."], "caution": "Some of these results are doubtful; see the notes after them.", "structure": {"cell": {"a": 7.276, "b": 8.448, "c": 8.558}, "sites": [["K", "2a", 0, 0, 0], ["Tl", "2b", 0.5, 0, 0], ["Hg", "2d", 0, 0.5, 0], ["Sn", "2c", 0, 0, 0.5], ["Te", "8k", 0.2391, 0.1814, 0.6803]], "relaxed_in": "r²SCAN+rVV10", "starting_structure": "a calculated one from the Open Quantum Materials Database"}, "values": {"conductivity_W_per_m_K": null}, "ground_state": {"method": "r²SCAN+rVV10", "program": "dft", "energy_above_hull_meV_per_atom": 0, "magnetic_order": "none"}, "notes_on_the_results": {"notes": ["The conductivity isn't settled, since in displacements as large as thermal motion's at 600 K the cubic forces are 34.5% of the harmonic ones, and we trust force constants of the lattice at rest only up to 30%. The fitted force constants give no imaginary phonon.", "Its phonons' widths are on average 15.2% of their frequencies, counting none as over 100%, where we trust this perturbation theory only up to 8%. Without four-phonon scattering, whose calculated rates are unsure once they are so high, the mean width would be 9.3%. The solution itself came to 0.21 W/(m K), as a mean over directions. That and the figures below may be far off, and count as no values. In our tests, crystals that were too anharmonic mostly came out at 0.4 to 0.9 times their measured conductivities, but CuI at 4 times. The force constants were fitted to the forces in 178 randomly displaced supercells, with Born charges found by perturbation theory with r²SCAN.", "By direction, the solution came to 0.27 W/(m K) along a, 0.19 along b and 0.18 along c.", "The heat capacity is 1.25 MJ/(m³ K). In displacements as large as classical thermal motion's, the cubic forces are 35% of the harmonic ones. The strongest bonds set that figure, which says little of a loosely held atom. Over all the modes, most of which carry little heat, the phonons' widths are on average 15.2% of their frequencies, and would be 9.3% without four-phonon scattering. Four-phonon collisions make 33% of the scattering of those that carry the heat.", "Half of the heat is carried by phonons below 19 cm⁻¹, and nine tenths below 65, in a spectrum that reaches 193 and whose widest gap runs from 136 to 176. Half is carried by free paths of over 5.3 nm, in modes that hold 0.56% of the heat capacity. Half is carried by phonons that are faster than 1.2 km/s, and half by those that live longer than 3.5 ps. These medians follow whichever modes still carry the heat, so more scattering can raise them.", "By frequency, in steps of 10 cm⁻¹ from zero, the shares of the heat are 18, 36, 17, 7, 7, 4, 4 and 3%, with 5% above 80. By branch, counted from the lowest at each wavevector, the first 6 carry 19, 28, 22, 7, 2 and 2%, and the other 18 together 20%.", "These are the 8 modes with the largest shares of the heat on this mesh of 1,458 wavevectors, each with its number of equivalent wavevectors, its frequency, speed and lifetime, and their joint share: branch 3 at q = (1/9, 0, 0), ×2, 15 cm⁻¹, 2.8 km/s, 11 ps, 3.3%; branch 3 at q = (0, 0, 1/9), ×2, 10 cm⁻¹, 2.3 km/s, 18 ps, 2.7%; branch 1 at q = (1/9, 0, 0), ×2, 5 cm⁻¹, 1.6 km/s, 24 ps, 2.5%; branch 3 at q = (0, 1/9, 0), ×2, 10 cm⁻¹, 2.3 km/s, 15 ps, 2.4%; branch 2 at q = (1/9, 1/9, 1/9), ×8, 12 cm⁻¹, 1.4 km/s, 11 ps, 2.2%; branch 3 at q = (0, 1/9, 1/9), ×4, 15 cm⁻¹, 2.3 km/s, 7.5 ps, 2.1%; branch 3 at q = (1/9, 0, 1/9), ×4, 17 cm⁻¹, 2.5 km/s, 5.4 ps, 1.9%; branch 2 at q = (0, 1/9, 0), ×2, 6 cm⁻¹, 1.4 km/s, 29 ps, 1.9%. The modes nearest Γ also stand for the longer waves that the mesh misses, so their shares, and those of the lowest frequencies, depend on the mesh. The four-phonon rates are sampled at random, so the lifetime and share of a mode that is scattered mostly that way can be far off.", "It would be 36% higher without four-phonon scattering, the same with one isotope of each element, and the same by relaxation times, which treat every collision as resisting the flow. Tunnelling between modes gives 43% of it, or 0.09 W/(m K), which is left out of the shares of the heat above. Our own correction for the longest sound waves, which phono3py's mesh samples poorly, gives 8% of the conductivity. In grains of 100 nm, whose walls scatter every phonon, it is 0.20 W/(m K), or 95% as much. That includes 0.09 W/(m K) of tunnelling, which was calculated again with the walls' scattering added to the modes' widths. Of the heat in those grains, tunnelling aside, half is carried below 21 cm⁻¹ and nine tenths below 67, and the lowest three branches carry 65%. With tunnelling, the conductivity within such a grain is 0.25 W/(m K) along a, 0.18 along b and 0.16 along c. Tunnelling isn't calculated again for the mean values without four-phonon scattering and with one isotope of each element, but is held at 0.09 W/(m K).", "By the fitted force constants, the lowest optical mode at Γ is 23 cm⁻¹, moving the atoms mostly along c, with 66% of its kinetic energy on Tl, 23% on Hg and 11% on Te; and the lowest mode of the waves that double the cell, at the zone-boundary point q = (0, 0, 1), is 20 cm⁻¹, moving the atoms mostly along c, with 63% of its kinetic energy on Tl and 31% on Hg. Under 40 cm⁻¹ the fit can be off by tens of cm⁻¹, and can hide a weak instability. A mode can be low because its atoms are heavy, so these shares needn't show which atom is held most loosely.", "At 600 K its phonons are strongly damped. Heat then also shifts their frequencies, which is left out, and can change the value by a third or more.", "A separate calculation of its harmonic spectrum, by frozen waves, found no imaginary mode at its own wavevectors."]}, "run_times": {"this_property": ["Drawing of randomly displaced supercells: 3 s on 4 vCPUs (Intel Xeon).", "r²SCAN+rVV10 single point, 150 runs: from 5 s (32 atoms, 6 k-points) to 43 s (40 atoms, 2×2×2 k-mesh) on 16 vCPUs, summing to 41 min.", "r²SCAN+rVV10 single point, 32 runs (24 atoms): from 34 s (2×2×2 k-mesh) to 65 s (9 k-points) on 4 vCPUs (Intel Xeon), summing to 26 min.", "r²SCAN DFPT permittivity and Born charges with their ground state (8 atoms, 96 k-points, further k-points of its own for the field's response): 57 s on 16 vCPUs (Intel Xeon).", "phono3py and FourPhonon, phonon Boltzmann transport with three-phonon scattering and randomly sampled four-phonon processes, after a fit of force constants to given forces (8 atoms, 1,458 three-phonon q-points): 6.4 min on 16 vCPUs (AMD EPYC).", "Together these used 15 vCPU-hours."]}}